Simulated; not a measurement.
{"material": "amorphous Si₆₃Al₁₅Sr₁₂Li₁₀ oxide", "nominal_atomic_percent": {"Al": 5.65, "Li": 3.77, "O": 62.34, "Si": 23.73, "Sr": 4.52}, "how_its_cells_were_made": "The learned potential PET-MAD-S 1.6 cooled 6 melts of about 101 atoms (starting temperature 4200 to 4500 K) at 120 K/ps, with its pressure corrected to DFT's, to 45% of their starting temperature, and then to 300 K in a few ps. VASP, in r²SCAN+rVV10 without spin, then relaxed each glass's atoms and volume at 0 K. Springs kept the hot anions from pairing. So fast a quench leaves more disorder than a real glass has, and the composition may really crystallise or unmix.", "cell": "Number 3 of 6. One cell's values scatter about the glass's.", "atoms_in_the_cell": {"Al": 5, "Li": 3, "O": 62, "Si": 24, "Sr": 5}, "structure": {"method": "A learned potential's quench, last relaxed in r²SCAN+rVV10 by our DFT code.", "cubic_cell_side_angstrom": 11.259, "positions_angstrom": {"Al": [[7.0, 0.64, 10.99], [8.71, 3.18, 4.66], [3.71, 6.8, 3.58], [4.38, 1.49, 6.75], [4.2, 8.09, 9.67]], "Li": [[3.33, 10.15, 8.14], [10.45, 1.69, 2.7], [7.2, 5.73, 6.75]], "O": [[5.95, 2.1, 6.29], [2.16, 9.97, 6.48], [8.72, 1.59, 5.34], [10.68, 6.12, 3.59], [0.65, 3.23, 7.35], [1.26, 4.4, 2.56], [10.85, 8.57, 5.66], [8.59, 2.96, 2.9], [10.24, 3.6, 5.32], [10.82, 5.57, 7.13], [0.65, 11.1, 0.05], [4.16, 7.14, 5.28], [8.05, 10.38, 4.67], [1.22, 4.87, 5.23], [3.38, 0.76, 5.51], [5.95, 3.23, 2.41], [3.39, 10.53, 1.38], [3.37, 2.9, 2.57], [9.93, 10.89, 6.53], [0.94, 1.95, 3.53], [3.2, 6.68, 10.17], [5.53, 7.64, 10.69], [7.36, 4.16, 5.22], [4.66, 9.63, 5.68], [1.34, 2.28, 0.98], [11.0, 9.11, 8.25], [10.16, 6.77, 9.34], [7.08, 5.57, 11.0], [6.52, 9.67, 8.67], [4.71, 3.71, 4.74], [3.19, 5.43, 7.78], [4.4, 5.36, 2.79], [7.34, 11.24, 6.96], [9.82, 0.03, 2.99], [1.29, 9.13, 1.84], [1.6, 4.55, 9.6], [5.43, 0.02, 11.26], [8.07, 8.03, 0.15], [4.85, 4.17, 9.5], [10.17, 9.26, 0.96], [8.37, 5.08, 8.0], [2.97, 0.88, 10.64], [1.32, 7.05, 8.53], [8.0, 9.53, 2.28], [8.25, 10.73, 11.17], [10.36, 4.08, 9.28], [0.77, 2.0, 9.71], [4.8, 0.22, 7.91], [8.68, 8.72, 7.21], [2.65, 10.02, 3.9], [3.59, 9.67, 10.09], [4.1, 8.17, 7.85], [7.41, 7.29, 8.98], [6.39, 7.81, 6.65], [3.6, 2.85, 7.49], [6.95, 1.07, 9.28], [5.57, 4.61, 7.03], [3.81, 8.13, 2.45], [7.17, 0.79, 2.71], [0.68, 8.5, 10.59], [1.98, 6.69, 3.73], [7.41, 2.18, 0.52]], "Si": [[3.24, 10.4, 5.38], [10.15, 9.29, 6.87], [7.06, 7.1, 10.55], [8.47, 0.14, 5.87], [2.34, 5.9, 9.08], [0.06, 4.32, 6.22], [7.26, 8.45, 7.9], [1.73, 2.84, 2.48], [0.87, 5.5, 3.69], [5.95, 3.6, 5.78], [6.37, 11.25, 8.23], [0.57, 3.43, 9.01], [4.28, 4.2, 8.01], [8.55, 9.43, 0.74], [0.43, 9.57, 0.52], [2.85, 9.41, 2.39], [3.91, 10.88, 11.14], [4.6, 3.78, 3.14], [9.83, 5.43, 8.45], [7.31, 2.33, 2.14], [8.28, 10.92, 3.14], [4.82, 8.15, 6.37], [1.45, 1.25, 11.01], [0.09, 7.87, 9.23]], "Sr": [[10.27, 8.39, 3.37], [1.67, 7.45, 6.13], [0.7, 1.02, 5.65], [7.28, 3.62, 9.58], [4.74, 5.38, 0.32]]}}, "density": {"method": "The volume that VASP's r²SCAN+rVV10 gave after the learned potential's quench.", "known_error": "It was 4% from the measured density (root mean square) in 45 oxide glasses and dense films.", "g_per_cm3": 2.63}, "thermal_conductivity": {"method": "Calculated by the harmonic theory of Allen and Feldman, in r²SCAN+rVV10 without spin, by our plane-wave PAW DFT code. That relaxed the cell's atoms again at its volume, to 0.003 eV/Å, and found its force constants by perturbation theory, at 500 eV and Γ. They were interpolated to 4×4×4 wavevectors, with the long-ranged forces of the Born charges. A mode's diffusivity sums its couplings to the others by the heat flux, and we gave that sum's delta function a Gaussian's standard deviation of 1.4 meV, which is four spacings of the lower half of the modes. The modes have Bose–Einstein statistics, and the structure is frozen at every temperature. Anharmonicity, the long free paths of sound waves, any electrons' heat and a film's interfaces are left out.", "known_error": "It usually reads low, and it failed its check on films. For about 55 bulk oxide glasses at room temperature, it gave a median 0.8 of the measured value, and 0.65 to 1.1 for eight in ten. About a quarter of those were measured as diffusivities, which we multiplied by our own heat capacities. For 19 oxide and nitride films the median was 0.8 too, but that range was 0.5 to 1.6, and it predicted the changes between one laboratory's films no better than assuming none. In–Zn and In–Ga–Zn oxides read 0.45 to 0.75, and no oxide of Hf or Zr could be checked. Other temperatures are nearly unchecked, and the cold values can be much lower still, as Si₃N₄'s was at 100 K.", "at_300_k_w_per_m_k": 0.827, "along_x_y_and_z_at_300_k_w_per_m_k": [0.799, 0.783, 0.899], "by_temperature_w_per_m_k": {"100 K": 0.423, "150 K": 0.581, "200 K": 0.69, "250 K": 0.769, "300 K": 0.827, "400 K": 0.906, "500 K": 0.955, "600 K": 0.987}}, "dielectric_response": {"method": "Perturbation theory in r²SCAN+rVV10 by our DFT code, on a shifted 2×2×2 mesh, with the ions' part from the harmonic modes at Γ. One soft mode can dominate that part in a cell.", "known_error": "These weren't themselves checked against measurements. In 356 oxide cells both constants were a median 2% above those of a method in VASP, whose static constant erred by about 25% against measured oxides. That one was 1.6 to 1.8 times too high for five of nine films with much La or Zr, and only 0.4 to 0.6 of the four highest measured constants, those of Nb₂O₅, SrTa₂O₆, LaLuO₃ and a bismuth borate.", "electronic_dielectric_constant": 2.32, "static_dielectric_constant": 6.0, "mean_born_charges_e": {"Al": 2.65, "Li": 1.04, "O": -1.67, "Si": 3.12, "Sr": 2.39}}, "run_times": ["r²SCAN+rVV10 relaxation, perturbation theory with a field and Allen–Feldman sums in our DFT code (99 atoms): 431 s on 16 vCPUs (AMD EPYC)."]}